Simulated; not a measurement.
{"material": "amorphous Al₆₁Zr₂₅Ti₁₄ oxide", "nominal_atomic_percent": {"Al": 22.63, "O": 62.89, "Ti": 5.19, "Zr": 9.28}, "how_its_cells_were_made": "The learned potential PET-MAD-S 1.6 cooled 6 melts of about 97 atoms (starting temperature 3500 to 3800 K) at 76 to 84 K/ps, with its pressure corrected to DFT's, to 45% of their starting temperature, and then to 300 K in a few ps. VASP, in r²SCAN+rVV10 without spin, then relaxed each glass's atoms and volume at 0 K. Springs kept the hot anions from pairing. So fast a quench leaves more disorder than a real glass has, and the composition may really crystallise or unmix.", "cell": "Number 2 of 6. One cell's values scatter about the glass's.", "atoms_in_the_cell": {"Al": 22, "O": 61, "Ti": 5, "Zr": 9}, "structure": {"method": "A learned potential's quench, last relaxed in r²SCAN+rVV10 by our DFT code.", "cubic_cell_side_angstrom": 10.263, "positions_angstrom": {"Al": [[10.06, 0.28, 3.15], [3.39, 8.86, 6.67], [3.77, 5.5, 7.26], [9.8, 2.8, 2.28], [2.09, 0.19, 8.79], [6.86, 3.8, 1.93], [5.15, 0.0, 2.05], [1.58, 3.97, 4.57], [4.02, 5.16, 4.16], [1.61, 6.63, 0.09], [1.83, 4.99, 2.16], [4.9, 2.64, 3.49], [1.24, 7.39, 7.36], [8.86, 5.71, 1.29], [2.37, 9.41, 1.42], [3.31, 2.05, 0.92], [1.98, 9.73, 4.55], [4.98, 9.4, 9.41], [6.63, 5.98, 3.84], [9.48, 1.15, 10.15], [7.64, 8.44, 2.52], [6.45, 6.24, 9.09]], "O": [[1.4, 2.33, 5.29], [7.98, 2.08, 9.52], [8.73, 7.51, 1.46], [7.45, 5.21, 5.22], [1.49, 10.0, 2.88], [0.12, 2.76, 9.77], [3.0, 3.76, 1.48], [5.84, 3.54, 0.48], [5.71, 10.08, 3.78], [3.01, 8.31, 4.88], [6.0, 7.99, 9.06], [8.42, 9.87, 3.15], [3.7, 2.89, 9.64], [1.52, 9.15, 7.18], [6.67, 2.22, 2.79], [2.22, 1.71, 7.88], [0.82, 3.72, 2.94], [10.18, 4.36, 5.41], [3.64, 9.69, 8.27], [6.97, 7.7, 4.01], [2.3, 5.49, 3.86], [7.31, 6.65, 7.47], [5.09, 2.63, 7.49], [6.1, 8.67, 1.64], [4.81, 6.69, 3.44], [3.17, 0.3, 5.62], [9.34, 1.88, 3.8], [9.78, 1.71, 7.15], [0.45, 5.63, 1.12], [8.06, 5.58, 9.89], [2.49, 5.23, 9.39], [2.58, 4.18, 6.87], [7.55, 4.01, 7.84], [7.93, 10.02, 5.99], [3.81, 9.05, 2.53], [7.85, 2.56, 5.61], [10.19, 7.07, 6.27], [2.99, 6.23, 1.31], [4.77, 5.22, 5.79], [10.06, 4.57, 8.1], [6.17, 0.12, 8.31], [4.12, 1.5, 2.39], [5.46, 4.36, 3.3], [8.5, 9.97, 0.33], [5.42, 2.1, 5.11], [1.18, 8.29, 0.78], [8.67, 3.73, 1.28], [5.48, 6.07, 0.54], [5.18, 0.55, 0.32], [2.97, 7.06, 7.21], [4.99, 5.26, 8.54], [0.31, 0.05, 9.11], [8.79, 8.73, 8.11], [3.41, 3.37, 4.38], [0.27, 10.05, 4.96], [3.76, 8.46, 0.2], [0.63, 7.1, 8.95], [10.11, 1.26, 1.57], [5.15, 8.56, 6.12], [2.46, 0.6, 0.33], [7.53, 5.42, 2.45]], "Ti": [[4.59, 7.42, 1.43], [4.86, 8.46, 4.27], [8.76, 3.83, 9.29], [9.83, 2.55, 5.57], [4.13, 4.7, 0.1]], "Zr": [[5.93, 1.98, 9.22], [7.33, 0.99, 4.38], [9.85, 10.0, 6.92], [3.42, 2.17, 6.18], [8.93, 5.65, 6.63], [6.34, 3.73, 6.23], [1.61, 3.52, 8.6], [9.56, 8.5, 10.05], [6.91, 8.73, 7.3]]}}, "density": {"method": "The volume that VASP's r²SCAN+rVV10 gave after the learned potential's quench.", "known_error": "It was 4% from the measured density (root mean square) in 45 oxide glasses and dense films.", "g_per_cm3": 4.04}, "thermal_conductivity": {"method": "Calculated by the harmonic theory of Allen and Feldman, in r²SCAN+rVV10 without spin, by our plane-wave PAW DFT code. That relaxed the cell's atoms again at its volume, to 0.003 eV/Å, and found its force constants by perturbation theory, at 500 eV and Γ. They were interpolated to 4×4×4 wavevectors, with the long-ranged forces of the Born charges. A mode's diffusivity sums its couplings to the others by the heat flux, and we gave that sum's delta function a Gaussian's standard deviation of 1.5 meV, which is four spacings of the lower half of the modes. The modes have Bose–Einstein statistics, and the structure is frozen at every temperature. Anharmonicity, the long free paths of sound waves, any electrons' heat and a film's interfaces are left out.", "known_error": "It usually reads low, and it failed its check on films. For about 55 bulk oxide glasses at room temperature, it gave a median 0.8 of the measured value, and 0.65 to 1.1 for eight in ten. About a quarter of those were measured as diffusivities, which we multiplied by our own heat capacities. For 19 oxide and nitride films the median was 0.8 too, but that range was 0.5 to 1.6, and it predicted the changes between one laboratory's films no better than assuming none. In–Zn and In–Ga–Zn oxides read 0.45 to 0.75, and no oxide of Hf or Zr could be checked. Other temperatures are nearly unchecked, and the cold values can be much lower still, as Si₃N₄'s was at 100 K.", "at_300_k_w_per_m_k": 1.25, "along_x_y_and_z_at_300_k_w_per_m_k": [1.27, 1.28, 1.22], "by_temperature_w_per_m_k": {"100 K": 0.513, "150 K": 0.785, "200 K": 0.992, "250 K": 1.14, "300 K": 1.25, "400 K": 1.4, "500 K": 1.48, "600 K": 1.53}}, "dielectric_response": {"method": "Perturbation theory in r²SCAN+rVV10 by our DFT code, on a shifted 2×2×2 mesh, with the ions' part from the harmonic modes at Γ. One soft mode can dominate that part in a cell.", "known_error": "These weren't themselves checked against measurements. In 356 oxide cells both constants were a median 2% above those of a method in VASP, whose static constant erred by about 25% against measured oxides. That one was 1.6 to 1.8 times too high for five of nine films with much La or Zr, and only 0.4 to 0.6 of the four highest measured constants, those of Nb₂O₅, SrTa₂O₆, LaLuO₃ and a bismuth borate.", "electronic_dielectric_constant": 3.76, "static_dielectric_constant": 14.4, "mean_born_charges_e": {"Al": 2.96, "O": -2.16, "Ti": 4.46, "Zr": 4.95}}, "run_times": ["r²SCAN+rVV10 relaxation, perturbation theory with a field and Allen–Feldman sums in our DFT code (97 atoms): 411 s on 16 vCPUs (AMD EPYC)."]}